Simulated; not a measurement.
{"series": "The ions of Si(NMe2)₂₋ₙ(OEt)ₙ, in the gas", "what_changes": "the number of NMe2 ligands that OEt replaces, n", "about": "These values are gathered from the members' own records, and the series may have further members that aren't given here. A pair of members is compared in the methods that have both. The methods disagree on it if two put it in opposite orders, each by more than any stated margin, and it's otherwise too close to tell if one is within that margin. Signs are counted likewise. A percentage is null where the mean size is within the margin. Agreement between methods doesn't show that they're right.", "quantities": [{"quantity": "the vertical ionisation energy, in eV", "methods_and_checks": ["Single points in PySCF, in a triple-zeta basis with diffuse functions (quadruple zeta for CCSD(T)), on ωB97X-D3(BJ) structures, with a shared spin–orbit shift and, unless the value is vertical, zero-point energy. A member may never have been made. The check that follows covers only the members that are marked as within it. On 58 measured vertical ionisation energies of main-group molecules (all closed-shell, and mostly halides, hydrides and organics), ωB97M-V is off by a mean of 0.14 eV (1.3%), which passes the limit of 3% that was set beforehand, as do its trends."], "members": [{"member": "Si(NMe2)2", "ωB97M-V": 7.79, "PBE0-D3(BJ)": 7.54, "r²SCAN-D4": 7.37, "B2GP-PLYP-D3(BJ)": 7.69, "CCSD(T)": 7.81}, {"member": "Si(NMe2)(OEt)", "ωB97M-V": 8.59, "PBE0-D3(BJ)": 8.36, "r²SCAN-D4": 8.22, "B2GP-PLYP-D3(BJ)": 8.42, "CCSD(T)": 8.56}, {"member": "Si(OEt)2", "ωB97M-V": 9.08, "PBE0-D3(BJ)": 8.86, "r²SCAN-D4": 8.71, "B2GP-PLYP-D3(BJ)": 8.93, "CCSD(T)": 9.09}], "agreement": {"margin": 0.05, "all methods": {"on_each_member's_sign": {"agree": 3, "disagree": 0}, "on_each_pair's_order": {"agree": 3, "disagree": 0}}, "PBE0-D3(BJ) against ωB97M-V": {"on_each_member's_sign": {"agree": 3, "disagree": 0}, "on_each_pair's_order": {"agree": 3, "disagree": 0}, "mean_difference": -0.233, "mean_absolute_difference_as_percent_of_the_mean_size": 2.7, "mean_absolute_difference_in_changes_between_members_as_percent_of_their_mean_size": 2.3}, "r²SCAN-D4 against ωB97M-V": {"on_each_member's_sign": {"agree": 3, "disagree": 0}, "on_each_pair's_order": {"agree": 3, "disagree": 0}, "mean_difference": -0.387, "mean_absolute_difference_as_percent_of_the_mean_size": 4.6, "mean_absolute_difference_in_changes_between_members_as_percent_of_their_mean_size": 3.9}, "B2GP-PLYP-D3(BJ) against ωB97M-V": {"on_each_member's_sign": {"agree": 3, "disagree": 0}, "on_each_pair's_order": {"agree": 3, "disagree": 0}, "mean_difference": -0.14, "mean_absolute_difference_as_percent_of_the_mean_size": 1.6, "mean_absolute_difference_in_changes_between_members_as_percent_of_their_mean_size": 5.4}, "CCSD(T) against ωB97M-V": {"on_each_member's_sign": {"agree": 3, "disagree": 0}, "on_each_pair's_order": {"agree": 3, "disagree": 0}, "mean_difference": 0.0, "mean_absolute_difference_as_percent_of_the_mean_size": 0.2, "mean_absolute_difference_in_changes_between_members_as_percent_of_their_mean_size": 3.9}}}, {"quantity": "the adiabatic ionisation energy, in eV", "methods_and_checks": ["Single points in PySCF, in a triple-zeta basis with diffuse functions (quadruple zeta for CCSD(T)), on ωB97X-D3(BJ) structures, with a shared spin–orbit shift and, unless the value is vertical, zero-point energy. A member may never have been made. Each ion has the lowest form that any start reached. Other isomers weren't searched for, and may lie lower. The check that follows covers only the members that are marked as within it. On 34 measured adiabatic ionisation energies of main-group molecules (mostly small hydrides, halides and alkyls, and none of Ga, In, Sn or Zn), ωB97M-V is off by a mean of 0.16 eV (1.6%), which passes the limit of 3% that was set beforehand, as do its trends."], "members": [{"member": "Si(NMe2)2", "ωB97M-V": 7.56, "PBE0-D3(BJ)": 7.34, "r²SCAN-D4": 7.23, "B2GP-PLYP-D3(BJ)": 7.38, "CCSD(T)": 7.53}, {"member": "Si(NMe2)(OEt)", "ωB97M-V": 8.02, "PBE0-D3(BJ)": 7.8, "r²SCAN-D4": 7.68, "B2GP-PLYP-D3(BJ)": 7.83, "CCSD(T)": 7.99}, {"member": "Si(OEt)2", "ωB97M-V": 8.37, "PBE0-D3(BJ)": 8.15, "r²SCAN-D4": 8.01, "B2GP-PLYP-D3(BJ)": 8.22, "CCSD(T)": 8.4}], "agreement": {"margin": 0.05, "all methods": {"on_each_member's_sign": {"agree": 3, "disagree": 0}, "on_each_pair's_order": {"agree": 3, "disagree": 0}}, "PBE0-D3(BJ) against ωB97M-V": {"on_each_member's_sign": {"agree": 3, "disagree": 0}, "on_each_pair's_order": {"agree": 3, "disagree": 0}, "mean_difference": -0.22, "mean_absolute_difference_as_percent_of_the_mean_size": 2.8, "mean_absolute_difference_in_changes_between_members_as_percent_of_their_mean_size": 0.0}, "r²SCAN-D4 against ωB97M-V": {"on_each_member's_sign": {"agree": 3, "disagree": 0}, "on_each_pair's_order": {"agree": 3, "disagree": 0}, "mean_difference": -0.343, "mean_absolute_difference_as_percent_of_the_mean_size": 4.3, "mean_absolute_difference_in_changes_between_members_as_percent_of_their_mean_size": 3.7}, "B2GP-PLYP-D3(BJ) against ωB97M-V": {"on_each_member's_sign": {"agree": 3, "disagree": 0}, "on_each_pair's_order": {"agree": 3, "disagree": 0}, "mean_difference": -0.173, "mean_absolute_difference_as_percent_of_the_mean_size": 2.2, "mean_absolute_difference_in_changes_between_members_as_percent_of_their_mean_size": 4.9}, "CCSD(T) against ωB97M-V": {"on_each_member's_sign": {"agree": 3, "disagree": 0}, "on_each_pair's_order": {"agree": 3, "disagree": 0}, "mean_difference": -0.01, "mean_absolute_difference_as_percent_of_the_mean_size": 0.4, "mean_absolute_difference_in_changes_between_members_as_percent_of_their_mean_size": 7.4}}}, {"quantity": "the peak of the total cross section for ionisation by electrons, in Å²", "methods_and_checks": ["The binary-encounter-Bethe (BEB) model, on PySCF's Hartree–Fock orbitals with its threshold moved to DFT's ionisation energy, or on G₀W₀'s levels from ωB97X-D3(BJ). Both have core potentials beyond Ne. On 13 measured peak cross sections of main-group molecules (etchants, CO2 and halides of Si, Ga, Ge and Sn), BEB on Hartree–Fock's levels is off by a mean of 1.54 Å² (20.6%), and it misses the limits that were set beforehand (20% in values, 50% in their differences, and 85% of those with the right sign). On those 13, BEB on G₀W₀'s levels is off by 22.7%, and misses the limits too. On 7 more (alcohols, oxides of nitrogen and C2H2), which are too few to judge, the two are off by 12.5% and 20.6%, or 16.1% and 19.5% with a rough value for SiMe4."], "members": [{"member": "Si(NMe2)2", "BEB on Hartree–Fock's levels": 18.7, "BEB on G₀W₀'s levels": 20.9}, {"member": "Si(NMe2)(OEt)", "BEB on Hartree–Fock's levels": 17.5, "BEB on G₀W₀'s levels": 19.6}, {"member": "Si(OEt)2", "BEB on Hartree–Fock's levels": 16.2, "BEB on G₀W₀'s levels": 18.3}], "agreement": {"BEB on G₀W₀'s levels against BEB on Hartree–Fock's levels": {"on_each_member's_sign": {"agree": 3, "disagree": 0}, "on_each_pair's_order": {"agree": 3, "disagree": 0}, "mean_difference": 2.13, "mean_absolute_difference_as_percent_of_the_mean_size": 12.2, "mean_absolute_difference_in_changes_between_members_as_percent_of_their_mean_size": 4.0}}}, {"quantity": "the mean static electronic polarisability, in Å³", "methods_and_checks": ["ωB97M-V without its VV10 term, in PySCF, with all electrons in x2c-TZVPPall and diffuse functions. The polarisability is the electronic part alone, from the dipole in small static fields. The check that follows covers only the members that are marked as within it. On 16 measured polarisabilities (of hydrides, halides, three metallocenes and OsO4), ωB97M-V is off by a mean of 0.31 Å³ (3.6%), which passes the limit of 6% that was set beforehand, as do its trends."], "members": [{"member": "Si(NMe2)2", "ωB97M-V": 15.3}, {"member": "Si(NMe2)(OEt)", "ωB97M-V": 14.4}, {"member": "Si(OEt)2", "ωB97M-V": 13.2}]}]}